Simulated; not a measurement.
{"formula": "Ru3Ir5", "space_group": "I-4m2", "property": "optical response and colour of a metal", "method": {"name": "r²SCAN", "program": "dft", "known_error": "In our tests on 21 metals, its reflectance near 633 nm missed the measured one by 4 percentage points in the median, but by 19 to 28 in copper, TiN and AuAl₂, and in an earlier test by 38 in VN."}, "notes": ["The spectrum is that of independent particles, without local fields or spin–orbit coupling. The free electrons' damping isn't calculated, but taken as 0.1 eV. The transitions between bands are smeared by 0.1 eV, and their lifetimes, which would smooth peaks and dips, are left out.", "A reflectance is a flat surface's at normal incidence, and the colour is that of its mirror reflection in daylight. They and ε are means over polarisations. The film is free-standing and has that mean ε, and the sunlight is AM1.5G. The sphere is far smaller than the wavelength, and a value for a range is a mean over photon energy.", "The lowest plasmon is taken as the first energy at which ε₁ rises through zero with an ε₂ under 2, or under 5 if that zero is sharp."], "structure": {"cell": {"a": 3.82, "c": 15.278}, "sites": [["Ru", "2a", 0, 0, 0], ["Ru", "4f", 0, 0.5, 0.1231], ["Ir", "2b", 0, 0, 0.5], ["Ir", "4e", 0, 0, 0.2509], ["Ir", "4f", 0, 0.5, 0.6252]], "relaxed_in": "r²SCAN", "starting_structure": "a calculated one from the Alexandria database"}, "values": {"unscreened_plasma_energy_of_free_electrons_eV": 9.01, "least_unscreened_plasma_energy_over_polarisations_eV": 8.44, "polarisation_of_plasmon_and_onset": "none, as they are those of the mean ε", "lowest_plasmon_eV": null, "interband_onset_eV": null, "reflectance_percent": {"450 nm": 74, "550 nm": 74, "633 nm": 75, "650 nm": 75}, "permittivity_at_633_nm": {"ε1": -25, "ε2": 43}, "interband_ε2": {"0.5 eV": 81, "0.75 eV": 53, "1 eV": 52, "1.25 eV": 47, "1.5 eV": 44, "2 eV": 40, "3 eV": 21, "5 eV": 5.7}, "plasmonic_quality_−ε1/ε2_at_633_nm": 0.58, "colour_CIELAB": {"L*": 89, "a*": 1, "b*": 0, "C*": 1}, "sunlight_absorbed_by_an_opaque_piece_percent": 21, "daylight_through_a_10_nm_film_percent": 8, "width_of_hyperbolic_range_eV": 0.0, "absorption_of_a_small_sphere_in_water_um2_per_um3": {"400 to 700 nm": 6.4, "700 to 1350 nm": 2.0}, "mean_interband_ε2_from_800_to_2500_nm": 52}, "ground_state": {"method": "r²SCAN", "program": "dft", "energy_above_hull_meV_per_atom": 11, "magnetic_order": "none"}, "notes_on_the_results": {"notes": ["The free electrons' plasma energy is 9.01 eV (9.3 across c and 8.4 along c). The mean ε₁ first rises through zero at 9.30 eV, but with an ε₂ of 2.9 that is too damped to count as a plasmon. With such a loss a zero counts only if its width is under a fifth of its energy, and this one's width is 4.36 eV. The mean ε has no plasmon up to 24 eV.", "The mean ε₂ of the transitions between bands is already over 1 at 0.3 eV, the lowest energy that is looked at, so no onset is given.", "The absorption of a small sphere of it in water has no strong, clear peak between 0.5 and 5 eV, but rises to 33 μm² per μm³ by 5 eV. The sphere's plasmon needs ε₁ near −3.5 and a small ε₂."]}, "run_times": {"this_property": ["r²SCAN single point with independent-particle optics (8 atoms, 512 k-points, 145 bands, k·p interpolation between the k-points): 2.5 min on 4 vCPUs (AMD EPYC)."]}}